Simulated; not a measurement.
{"formula": "SrLa2Te3", "space_group": "P-3m1", "property": "optical response and colour of a metal", "method": {"name": "r²SCAN+rVV10", "program": "dft", "known_error": "In our tests on 21 metals, its reflectance near 633 nm missed the measured one by 4 percentage points in the median, but by 19 to 28 in copper, TiN and AuAl₂, and in an earlier test by 38 in VN."}, "notes": ["The spectrum is that of independent particles, without local fields or spin–orbit coupling. The free electrons' damping isn't calculated, but taken as 0.1 eV. The transitions between bands are smeared by 0.1 eV, and their lifetimes, which would smooth peaks and dips, are left out.", "A reflectance is a flat surface's at normal incidence, and the colour is that of its mirror reflection in daylight. They and ε are means over polarisations. The film is free-standing and has that mean ε, and the sunlight is AM1.5G. The sphere is far smaller than the wavelength, and a value for a range is a mean over photon energy. The dip is the lowest clear local minimum from 390 to 750 nm, and its place is only rough.", "r²SCAN+rVV10 misplaces the f levels of La, so the transitions from or to them are unreliable.", "The lowest plasmon is taken as the first energy at which ε₁ rises through zero with an ε₂ under 2, or under 5 if that zero is sharp. The strongest peak of energy loss can lie far higher."], "values": {"unscreened_plasma_energy_of_free_electrons_eV": 2.69, "least_unscreened_plasma_energy_over_polarisations_eV": 1.3, "polarisation_of_plasmon_and_onset": "across c", "lowest_plasmon_eV": 1.51, "interband_onset_eV": null, "width_of_clear_window_above_plasmon_eV": 0.0, "reflectance_percent": {"450 nm": 16, "550 nm": 15, "633 nm": 19, "650 nm": 19}, "permittivity_at_633_nm": {"ε1": 2.2, "ε2": 3.7}, "dip_in_reflectance": {"wavelength_nm": 500, "reflectance_percent": 14}, "interband_ε2": {"0.5 eV": 6.2, "0.75 eV": 13, "1 eV": 18, "1.25 eV": 5.5, "1.5 eV": 2.9, "2 eV": 3.5, "3 eV": 1.6, "5 eV": 8.4}, "colour_CIELAB": {"L*": 47, "a*": 6, "b*": 0, "C*": 6}, "sunlight_absorbed_by_an_opaque_piece_percent": 63, "daylight_through_a_10_nm_film_percent": 73, "width_of_hyperbolic_range_eV": 0.47, "absorption_of_a_small_sphere_in_water_um2_per_um3": {"400 to 700 nm": 12, "700 to 1350 nm": 21}, "mean_interband_ε2_from_800_to_2500_nm": 10}, "structure": {"cell": {"a": 4.607, "c": 11.331}, "sites": [["Sr", "1a", 0, 0, 0], ["La", "2d", "1/3", "2/3", 0.3446], ["Te", "1b", 0, 0, 0.5], ["Te", "2d", "1/3", "2/3", 0.8283]], "relaxed_in": "r²SCAN+rVV10", "starting_structure": "a calculated one from the Open Quantum Materials Database"}, "ground_state": {"method": "r²SCAN+rVV10", "program": "dft", "energy_above_hull_meV_per_atom": 15, "magnetic_order": "none"}, "notes_on_the_results": {"notes": ["The free electrons' plasma energy is 2.69 eV (3.2 across c and 1.3 along c). The plasmon is given for light polarised across c, where the crystal conducts best. With the transitions between bands, the lowest plasmon lies at 1.51 eV, where that polarisation's ε₁ rises through zero and ε₂, with the free electrons' part, is 2.2. With such a loss a zero counts only if its width is under a fifth of its energy, and this one's width is 0.28 eV, which depends on the assumed damping. By axis, the lowest plasmons are: 1.51 eV across c and none under 8 eV (a zero at 0.26 eV is too damped) along c.", "Up to 8 eV, the mean ε₂ of the transitions between bands has local peaks of 30 at 0.9 eV and 9.3 at 5.2 eV. For light polarised across c, the ε₂ of the transitions between bands is already over 1 at 0.3 eV, the lowest energy that is looked at, so no onset is given. It is over 1 at the plasmon, so no clear window, in which it would stay under 1, opens there.", "At 633 nm, depending on the polarisation, it reflects 17% across c and 23% along c, a contrast of 6 points.", "Between 0.5 and 5 eV, a small sphere of it in water absorbs with its most prominent peak at 1.34 eV, where its cross-section for each volume is 38 μm² per μm³ and ε is −2.8 + 2.7i for the polarisation that absorbs most. The sphere's plasmon needs ε₁ near −3.5 and a small ε₂.", "From 0.33 eV to 0.80 eV the crystal is hyperbolic: ε₁ is negative for one polarisation and positive for another, and in both larger in size than ε₂. The loss matters least at 0.60 eV, where ε is −35 + 9.2i across c and 32 + 3.5i along c. Its lower end is set by the positive ε₁, and just beyond it ε is 7.1 + 8.5i along c. Its upper end is set by the positive ε₁, and just beyond it ε is 48 + 52i along c."]}, "run_times": {"this_property": ["r²SCAN+rVV10 single point with independent-particle optics (6 atoms, 400 k-points, 126 bands, k·p interpolation between the k-points): 76 s on 4 vCPUs (AMD EPYC)."]}}